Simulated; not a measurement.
{"formula": "La6SbTe5", "space_group": "C2/m", "property": "relaxed structure and formation energy", "method": {"name": "r²SCAN+rVV10", "program": "dft"}, "notes": ["A learned potential took the relaxation's first steps, and DFT finished it. No distortion of lower symmetry was looked for, except any that an order of spins or orbitals brings, so the crystal may be unstable against one.", "The values with spin–orbit coupling rest on a further run, with no atom moved. All the others leave it out.", "The hull is built from a list of measured and predicted phases of these elements, in the same method. Most of those were relaxed by a learned potential and then loosely by DFT, which in a few left the potential's cell as it was.", "The states at the Fermi level are averaged over about 0.1 eV.", "A label such as La1 counts that element's sites, in the structure's order.", "The formation energy is relative to double hcp La, rhombohedral Sb and trigonal Te.", "Our list of phases has no other structure of this formula, so none was compared."], "values": {"formation_energy_eV_per_atom": -1.808, "energy_above_hull_meV_per_atom": 0, "cohesive_energy_eV_per_atom": 5.2, "band_gap_eV": 0.0, "states_at_fermi_level_per_eV_per_atom": 0.61, "unenhanced_sommerfeld_coefficient_mJ_per_K2_per_mol_of_atoms": 1.43, "density_g_per_cm3": 6.5, "volume_Å3_per_atom": 33.92, "magnetic_order": "none", "formation_energy_with_spin_orbit_eV_per_atom": -1.803, "band_gap_with_spin_orbit_eV": 0.0, "states_at_fermi_level_with_spin_orbit_per_eV_per_atom": 0.61, "dimensions_of_bonding": 3, "is_polar": false, "nearest_neighbours_Å": {"La–Sb": 3.19, "La–Te": 3.24}, "neighbours": {"La1": "1 Sb at 3.20 Å and 5 Te (2 at 3.24, 2 at 3.25 and 1 at 3.28 Å)", "La2": "1 Sb at 3.19 Å and 5 Te (4 at 3.24 and 1 at 3.27 Å)", "Sb": "6 La (4 at 3.19 and 2 at 3.20 Å) [octahedron]", "Te1": "6 La (4 at 3.24 and 2 at 3.28 Å)", "Te2": "6 La at 3.24 Å", "Te3": "6 La (2 at 3.24, 2 at 3.25 and 2 at 3.27 Å)"}, "lowest_mixture_of_other_formulas": [{"formula": "LaTe", "space_group": "Fm-3m", "share_of_atoms": 0.5, "formation_energy_eV_per_atom": -1.842, "structure_is_from": "the Materials Project"}, {"formula": "La3SbTe2", "space_group": "Immm", "share_of_atoms": 0.5, "formation_energy_eV_per_atom": -1.768, "structure_is_from": "Alexandria"}], "energy_above_that_mixture_meV_per_atom": -3}, "structure": {"cell": {"a": 7.932, "b": 13.741, "c": 7.924, "beta": 109.5}, "sites": [["La", "4i", 0.2464, 0, 0.7524], ["La", "8j", 0.2466, 0.1643, 0.2464], ["Sb", "2a", 0, 0, 0], ["Te", "2d", 0, 0.5, 0.5], ["Te", "4g", 0, 0.3334, 0], ["Te", "4h", 0, 0.1682, 0.5]], "relaxed_in": "r²SCAN+rVV10", "before_relaxation": {"source": "a calculated one from the Alexandria database", "space_group": "C2/m", "cell": {"a": 7.944, "b": 13.764, "c": 7.955, "beta": 109.43}, "sites": [["La", "4i", 0.2466, 0, 0.7521], ["La", "8j", 0.247, 0.1646, 0.247], ["Sb", "2a", 0, 0, 0], ["Te", "2d", 0, 0.5, 0.5], ["Te", "4g", 0, 0.3334, 0], ["Te", "4h", 0, 0.1679, 0.5]]}}, "notes_on_the_results": {"notes": ["Through its 5 Te, each La shares edges with 8 La, and corners with 9 La (La–Te–La 88 to 180°). That count leaves out Sb.", "The relaxed crystal is itself among the listed phases, one from Alexandria.", "No lower state came from starting with parallel spins."], "on_the_method": {"known_error": "On compounds with a large volume per atom in our tests, it missed measured formation enthalpies by 0.06 eV per atom and volumes by 1.7% on average. Its competing phases and elements may have used any of our builds. Put on one zero, their energies agreed within 0.13 meV per atom in nine of ten, but about one magnetic run in fifty ended in another state."}}, "run_times": {"relaxation_and_ground_state": ["The learned potential PET-MAD, first guess at the structure, which DFT may not use (12 atoms): 12 s on 4 vCPUs (AMD EPYC).", "r²SCAN+rVV10 single point (12 atoms, 3×3×3 k-mesh, spin-polarised): 28 s on 4 vCPUs (AMD EPYC).", "r²SCAN+rVV10 single point, 4 runs (12 atoms): from 10 s (100 k-points, light settings) to 20 s (240 k-points) on 16 vCPUs (AMD EPYC), summing to 58 s.", "r²SCAN+rVV10 relaxation, 2 runs (12 atoms, 4 steps): 30 s (96 k-points) and 32 s (240 k-points) on 16 vCPUs.", "r²SCAN+rVV10 single point with band energies (12 atoms, 5×5×5 k-mesh, bands at 193 k-points): 24 s on 16 vCPUs (AMD EPYC).", "r²SCAN+rVV10 single point with density of states (12 atoms, 60 k-points, 480-point k-mesh for the density of states): 19 s on 16 vCPUs (AMD EPYC).", "r²SCAN+rVV10+SOC single point with density of states (12 atoms, 60 k-points, 480-point k-mesh for the density of states): 95 s on 16 vCPUs (AMD EPYC).", "Together these used 71 vCPU-minutes."]}}